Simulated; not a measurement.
{"formula": "Sr6Co5O15", "space_group": "C2", "property": "band gap and magnetic moments under pressure", "method": {"name": "r²SCAN+U (U = 2.3 eV on Co), from cells of slightly less and more volume with the shape and atoms relaxed, at 0 K", "program": "dft", "known_error": "In our tests of r²SCAN on nine mostly stiff crystals without moments, the gap's dE/d ln V was on average 1.0 eV from the measured one and its dE/dP 7 meV per GPa, though a soft crystal's error per GPa can be many times that, and those tests say nothing of a magnet's slopes."}, "notes": ["The remaining notes are on the crystal's structure and ground state.", "In our tests on oxides, the gap in r²SCAN with a U missed measured ones by 0.5 eV on average, and was about as often too wide as too narrow.", "r²SCAN+U can choose the wrong magnetic order, or give one to a crystal that really has none.", "With a U, an order of the d orbitals can distort a crystal far more than it really does."], "caution": "The crystal's structure or ground state is in some doubt; see the notes after the results.", "structure": {"cell": {"a": 9.965, "b": 9.523, "c": 6.892, "beta": 93.07}, "sites": [["Sr", "2a", 0, 0, 0], ["Sr", "2b", 0, 0.8281, 0.5], ["Sr", "4c", 0.1531, 0.2977, 0.8125], ["Sr", "4c", 0.1815, 0.4617, 0.3575], ["Co", "2a", 0, 0.6371, 0], ["Co", "4c", 0.0984, 0.1423, 0.4008], ["Co", "4c", 0.2036, 0.6414, 0.7998], ["O", "2b", 0, 0.2971, 0.5], ["O", "4c", 0.0408, 0.5372, 0.78], ["O", "4c", 0.077, 0.064, 0.6544], ["O", "4c", 0.0819, 0.7832, 0.8515], ["O", "4c", 0.1231, 0.2301, 0.1557], ["O", "4c", 0.1891, 0.6048, 0.059], ["O", "4c", 0.193, 0.99, 0.2865], ["O", "4c", 0.2218, 0.7085, 0.5404]], "relaxed_in": "r²SCAN+U (U = 2.3 eV on Co)", "starting_structure": "a calculated one from the Materials Project"}, "values": {"gap_slope_with_pressure_meV_per_GPa": -29.8, "gap_slope_with_log_volume_eV": 3.32, "least_direct_gap_slope_with_log_volume_eV": 3.3, "log_moment_slope_with_log_volume": 0.78, "hydrostatic_bulk_modulus_GPa": 112}, "ground_state": {"method": "r²SCAN+U", "program": "dft", "energy_above_hull_meV_per_atom": 0, "band_gap_eV": 1.21, "magnetic_order": "ferrimagnetic", "kind_of_order_is_decided_in_this_method": false}, "notes_on_the_results": {"notes": ["With 2% less and more volume (steps of 0.02 in ln V), and the shape and atoms relaxed, in the same magnetic order, the pressure changes by +2.32 and −2.14 GPa, which is a bulk modulus of 112 GPa. Each 1% of volume changes a by 0.27%, b by 0.39% and c by 0.33%, and the angles too.", "The r²SCAN+U gap changes by −70 meV when squeezed and by +63 meV when stretched, so dE/d ln V is 3.32 eV and dE/dP is −29.8 meV per GPa.", "The least direct gap changes by −69 meV when squeezed and by +64 meV when stretched, so its dE/d ln V is 3.30 eV and its dE/dP is −29.6 meV per GPa.", "The integral of the spin density's size, which is 0.17 μB per atom, changes by −1.37% when squeezed and by +1.75% when stretched, so d ln m/d ln V is 0.78. The net moment doesn't change.", "The remaining notes are on the crystal's structure and ground state.", "The crystal's relaxation began in space group R32 with 26 atoms in the primitive cell, and didn't keep that symmetry.", "The magnetic order is undecided, since the lowest states are too close to rank with confidence."]}, "run_times": {"this_property": ["r²SCAN+U relaxation in a fixed cell, 7 runs (26 atoms, 128 k-points, spin-polarised): from 1.8 min (2 steps) to 3.9 min (6 steps) on 16 vCPUs (AMD EPYC), summing to 22 min.", "r²SCAN+U single point with band energies, 3 runs (26 atoms, 128 k-points, spin-polarised): from 56 s (bands at 52 k-points) to 85 s (bands at 51 k-points) on 16 vCPUs (AMD EPYC), summing to 3.5 min.", "Together these used 6.9 vCPU-hours."]}}